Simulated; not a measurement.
{"title": "First ligand exchange, on hydroxylated wurtzite ZnO(0001), with 5.6 bridging OH per nm²: ZnCl₂ binds at O–H and loses Cl as HCl", "sort": "first ligand exchange", "process": "Steps of this sort occur in a precursor's half-cycle of atomic layer deposition. These molecules and this surface are one of many combinations that were calculated for comparison, and need not be a working process.", "equation": "O–H* + ZnCl₂ → O–ZnCl* + HCl", "notation": "A star marks what is bound to the surface.", "surface": "hydroxylated wurtzite ZnO(0001), with 5.6 bridging OH per nm²", "molecules": ["ZnCl₂, zinc dichloride", "HCl, hydrogen chloride"], "series": [{"series": "on several surfaces: ZnCl₂ binds at X–H and loses Cl as HCl", "what_changes": "the surface", "here": "hydroxylated wurtzite ZnO(0001), with 5.6 bridging OH per nm²"}, {"series": "on hydroxylated wurtzite ZnO(0001), with 5.6 bridging OH per nm²: ZnL₂ binds at O–H and loses L as HL", "what_changes": "the ligand L", "here": "Cl"}, {"series": "on hydroxylated wurtzite ZnO(0001), with 5.6 bridging OH per nm²: ZnCl₂ loses one Cl after another, the first as it arrives from the gas", "what_changes": "the number of ligands already lost", "here": 0}], "method": {"slab": "The slab was cut from the bulk crystal, with 4 bilayers, of which the lowest 2 are held. It has one OH for every two top Zn, at places that were sought with the learned potential PET-MAD and ranked in r²SCAN+rVV10. Its back has H on half of the O, which fills its bands. The cell has r²SCAN+rVV10's own lattice constants. The slab is undoped, so the field of the crystal's spontaneous polarisation isn't screened by carriers. For this record DFT relaxed all but the 54 held atoms of the slab's 114 (Zn₄₈H₁₂O₅₄), in a periodic cell of 11.17 by 11.17 Å at 120° (1.08 nm²) that is 27.5 Å high. Any DFT that went into making the slab beforehand, as for its lattice constants, was done in our DFT code, another plane-wave PAW code.", "dft": "Plane-wave PAW DFT in VASP 6.6.1, with a cutoff of 500 eV, the Γ point alone, Gaussian smearing of 0.01 eV and a dipole correction. Each gas is one molecule in a box, at the same cutoff. The PAW datasets are VASP's Cl_h, H_GW, O_GW_new and Zn_GW, whose projectors are applied in real space on slabs. Structures were converged on r²SCAN+rVV10's own forces, to 0.03 eV/Å unless a doubt says otherwise, by our optimiser, in which a learned potential only chooses the next point. Each energy is then a single point from a fresh start, with its total moment held at a whole number. Where a closed shell on a slab had orbitals that polarise easily, or a narrow gap, a start with opposed moments was tried too, and a triplet if that won, if the gap was narrow or, in r²SCAN+rVV10, if one atom had filled and empty levels close together. A molecule with a small gap was tried at other total moments. Other methods began from r²SCAN+rVV10's moments, and on a slab kept an open shell's total. The lowest state is given, and that search can miss a lower one. The values in HSE06-D3(BJ), rev-vdW-DF2 and RPBE are such single points on r²SCAN+rVV10's structures, and not those methods' own minima or saddles. RPBE has no dispersion term, so can put a state that dispersion binds, as it does a large adsorbed molecule, far too high. Short launches in RPBE start each run, seed its spins, and print the charges of r²SCAN+rVV10's orbitals, which they then hold still. Their energies and forces, of which VASP can warn, aren't used.", "search": "Paths were searched with the potential PET-MAD (PET-MAD-S 1.6, learned from r²SCAN without spin), with D3(BJ) added. From 16 choices of reacting atoms it relaxed 196 poses with the bonds half made, tried to climb from 40 of them to saddles, and drove the bonds from 20 other starts, and found 20 paths, repeats included. The choices were of these sorts: at an OH bonded to three Zn, with that group's own hydrogen; at an OH bonded to three Zn, with the proton of a neighbour, an OH bonded to three Zn; at an O atom bonded to four Zn, with the proton of a neighbour, an OH bonded to three Zn; at an OH bonded to three Zn, with that group's own hydrogen, from a start that also touches an O atom bonded to four Zn; at an OH bonded to three Zn, with that group's own hydrogen, from a start that also touches an OH bonded to three Zn. A second learned potential made 141 further searches for saddles and relaxed 200 poses of the adsorbed gas. 5 of the lowest paths were then tried in DFT. A path, or another reaction altogether, may exist.", "zero_point_terms": "They are harmonic, from the vibrations of 12 atoms at and around the reacting bonds, with all the others held. Each is for r²SCAN+rVV10's own states, and needn't suit a method whose value is between others. DFT's are from central differences of 0.03 Å, which soften the turning of an X–H, so that a free H₂'s or HF's reads up to about 200i cm⁻¹. "}, "known_errors": ["This sort of step missed our check against measurements. Against 4 measured apparent activation energies, of silanes with silica's OH and of water with Al–CH₃, with zero-point terms added, r²SCAN+rVV10 was off by 0.27 eV on average (31% of their mean size), and too low in 2. On the same structures the error was 0.26 eV (30%) in HSE06-D3(BJ), 0.28 eV (33%) in rev-vdW-DF2, 0.48 eV (56%) in RPBE. Of 5 differences over 0.3 eV between those cases, r²SCAN+rVV10 had the right sign in 3, and was off by 0.45 eV (55%) on average. One reference was measured in supercritical CO₂, and one is our slope through two measured rates. No barrier of a metal precursor, or on a nitride, was checked. As a rough test of energies, one molecule's ligand exchanges in r²SCAN+rVV10 released this share of a whole cycle's measured heat, which includes the film's condensation: 72% for Al₂O₃. These checks, and any counts of repeated searches, are from calculations in our DFT code, another code. On our DFT code's structures for 81 cases, VASP's barriers and energies differed from that code's by a mean 0.016 eV in r²SCAN+rVV10 (1.4% of their mean size), by 0.009 eV or less in HSE06-D3(BJ) and RPBE (under 1%), and by 0.031 eV in rev-vdW-DF2 (3%). In the 38 quickest of 64 cases that were repeated whole, r²SCAN+rVV10's values differed by a median 0.013 eV (1%). But three of those searches ended with another path or site, and had values up to fourfold, or 1.5 eV, apart.", "In 97 random steps of this kind, searched with one potential, a second search with twice the tries found a path more than 0.1 eV lower, or one with no barrier, in 16, where barriers averaged 0.9 eV. Three slower ones hadn't ended, and neither search can find a mechanism that wasn't among its routes.", "In our DFT code, a finer k-mesh moved barriers and reaction energies by under 0.01 eV on average (under 1%), and by 0.17 eV at most.", "Energies are electronic ones, extrapolated to no smearing, with no zero-point, thermal or entropy terms and no spin–orbit coupling. They hold for this slab and coverage, and the slab's size wasn't varied for this case."], "reacting_bonds": {"where_the_product's_search_began": "at an OH bonded to three Zn, with the proton of a neighbour, an OH bonded to three Zn", "bonds_to_form": ["H109–Cl117", "Zn115–O106"], "bonds_to_break": ["O103–H109"], "pairs_that_the_search_drew_together": ["H112–O103"], "bonds_free_to_break_or_stay": ["Zn115–Cl117", "O106–H112"]}, "outcome": "No path for this step was found, so the barrier is unknown. One search ended thus: “The search hadn't ended after 175 DFT calculations.” The product is the lowest that a separate search with the potential found, relaxed by DFT.", "values": [{"quantity": "barrier", "definition": "No path was found.", "eV": null}, {"quantity": "adsorption energy", "definition": "The energy of the adsorbed complex less that of the reactants apart. It's negative where the gas binds. The value includes a change of the surface's own, in which Zn97–O103 parted. Only places near the reacting sites were searched.", "eV": {"r²SCAN+rVV10": -2.81, "HSE06-D3(BJ)": -2.97, "rev-vdW-DF2": -2.42, "RPBE": -1.76}, "agreement": "The slab's 3 methods with dispersion agree on the sign, and span 0.55 eV, or 20% of r²SCAN+rVV10's value. RPBE, without dispersion, has the same sign as r²SCAN+rVV10.", "zero_point_term_to_add_eV": {"r²SCAN+rVV10": 0.03}}, {"quantity": "reaction energy", "definition": "The energy of the products apart less that of the reactants apart. It's negative where the step releases energy.", "eV": {"r²SCAN+rVV10": -0.12, "HSE06-D3(BJ)": -0.11, "rev-vdW-DF2": 0.04, "RPBE": 0.61}, "agreement": "The slab's 3 methods with dispersion disagree on the sign, and span 0.16 eV, or 133% of r²SCAN+rVV10's value. RPBE, without dispersion, has the opposite sign to r²SCAN+rVV10.", "zero_point_term_to_add_eV": {"r²SCAN+rVV10": -0.09}}], "notes": ["HSE06-D3(BJ)'s exact exchange is on VASP's coarser grid (PRECFOCK = Fast). "], "states": {"about": "All of these are r²SCAN+rVV10's, unless a key names another method. An atom's number is its place in the cell, and a bonded neighbour is any atom within about 1.3 times the sum of the covalent radii, which at a saddle can be a mere contact. Energies count from the surface before the step, with any arriving gas far away. Stiff vibrations are the harmonic ones above 1300 cm⁻¹, of the atoms around the reacting bonds alone. A slab's gap and edges are those of the whole thin slab at its k-points, surface states and underside included, so they aren't the material's own. Where a molecule has no bound empty level, its LUMO is a state of its box. The dipole is the whole cell's, and is positive where its positive end is on top. Bader's charges are from VASP's smooth valence density, in basins that critic2 found, and in tests lay up to 0.23 e from those of our DFT code (about 6% of Si's, and 10% of H's). ", "in_order": [{"state": "the surface before the step", "is": "a minimum", "lengths_Å": {"O103–H109": 0.96, "H112–O103": 3.36, "O106–H112": 0.96}, "stiff_vibrations_per_cm": [3816, 3816], "bonded_neighbours_Å": {"O103": "H109 0.96, Zn97 2.10, Zn92 2.20, Zn95 2.20", "O106": "H112 0.96, Zn102 2.10, Zn92 2.20, Zn94 2.21", "H109": "O103 0.96", "H112": "O106 0.96"}, "bader_charges_e": {"O103": -1.3, "O106": -1.3, "H109": 0.6, "H112": 0.6}, "gap_eV": {"r²SCAN+rVV10": 1.53, "HSE06-D3(BJ)": 2.82}, "band_edges_from_the_vacuum_eV": {"r²SCAN+rVV10": {"highest_filled": -4.21, "lowest_empty": -2.68}, "HSE06-D3(BJ)": {"highest_filled": -4.97, "lowest_empty": -2.15}}, "dipole_e_Å": 0.35}, {"state": "the arriving gas", "is": "a molecule of ZnCl₂", "lengths_Å": {"Zn115–Cl117": 2.06}, "bonded_neighbours_Å": {"Zn115": "Cl116 2.06, Cl117 2.06", "Cl117": "Zn115 2.06"}, "bader_charges_e": {"Zn115": 1.06, "Cl117": -0.53}, "homo_lumo_gap_eV": {"r²SCAN+rVV10": 5.9, "HSE06-D3(BJ)": 6.79}}, {"state": "the adsorbed complex", "is": "a minimum off the path, the lowest that was found with the gas whole, which may lie at another site", "energy_eV": -2.81, "lengths_Å": {"Zn115–Cl117": 2.15, "Cl116–Zn97": 2.29, "Zn115–O103": 1.95}, "stiff_vibrations_per_cm": [3804, 3819], "bonded_neighbours_Å": {"Zn97": "O79 1.95, O88 1.96, O85 1.96, Cl116 2.29", "O103": "H109 0.96, Zn92 1.94, Zn115 1.95", "Zn115": "O103 1.95, O106 1.95, Cl117 2.15, Cl116 2.43", "Cl116": "Zn97 2.29, Zn115 2.43", "Cl117": "Zn115 2.15"}, "bader_charges_e": {"Zn97": 1.23, "O103": -1.28, "Zn115": 1.23, "Cl116": -0.66, "Cl117": -0.66, "sum over the atoms from the gas": -0.1}, "gap_eV": {"r²SCAN+rVV10": 1.6, "HSE06-D3(BJ)": 2.84}, "dipole_e_Å": -1.21, "other_bonds_since_the_reactants": "Zn97–Cl116 and O103–Zn115 formed, and Zn92–O106, Zn94–O106, Zn95–O103 and Zn97–O103 parted"}, {"state": "the surface after the step", "is": "a minimum", "lengths_Å": {"Zn115–O106": 1.81, "H112–O103": 0.96, "O106–H112": 2.74}, "stiff_vibrations_per_cm": [3805], "bonded_neighbours_Å": {"O103": "H112 0.96, Zn97 2.06, Zn92 2.15, Zn95 2.16", "O106": "Zn115 1.81, Zn102 1.97, Zn92 2.13", "H112": "O103 0.96", "Zn115": "O106 1.81, O105 1.91, Cl116 2.31"}, "bader_charges_e": {"O103": -1.3, "O106": -1.21, "H112": 0.63, "Zn115": 1.16}, "gap_eV": {"r²SCAN+rVV10": 1.57, "HSE06-D3(BJ)": 2.86}, "band_edges_from_the_vacuum_eV": {"r²SCAN+rVV10": {"highest_filled": -5.15, "lowest_empty": -3.57}, "HSE06-D3(BJ)": {"highest_filled": -5.92, "lowest_empty": -3.06}}, "dipole_e_Å": -0.2, "other_bonds_since_the_reactants": "Zn94–Cl116 and O105–Zn115 formed, and Zn91–O105, Zn94–O105 and Zn94–O106 parted"}, {"state": "the leaving gas", "is": "a molecule of HCl", "lengths_Å": {"H109–Cl117": 1.28}, "stiff_vibrations_per_cm": [2973], "bonded_neighbours_Å": {"H109": "Cl117 1.28", "Cl117": "H109 1.28"}, "bader_charges_e": {"H109": 0.29, "Cl117": -0.29}, "homo_lumo_gap_eV": {"r²SCAN+rVV10": 7.8, "HSE06-D3(BJ)": 8.31}}]}, "structures": {"about": "Positions in Å of the reacting groups and the atoms that hold them, with the vacuum along +z. The slab is periodic in its plane, so two bonded atoms may be printed a cell apart. The minima and saddles are r²SCAN+rVV10's.", "the surface before the step": "Zn92 0.67 8.03 15.58; Zn94 0.67 4.80 15.58; Zn95 0.68 11.26 15.58; Zn97 -1.87 9.65 15.32; Zn102 -1.88 6.42 15.32; O103 -0.31 9.64 16.71; O105 -0.31 3.19 16.71; O106 -0.31 6.42 16.71; H109 -0.44 9.64 17.67; H112 -0.45 6.42 17.67", "the surface after the step": "Zn92 0.57 8.01 15.72; Zn94 0.98 4.77 15.29; Zn95 0.68 11.26 15.61; Zn97 -1.84 9.63 15.31; Zn102 -1.89 6.51 15.42; O103 -0.33 9.70 16.71; O105 -1.68 3.56 17.39; O106 -0.70 6.83 16.95; H112 -0.50 9.48 17.63; Zn115 -0.58 5.11 17.50; Cl116 1.59 4.35 17.71"}, "run_times": ["search for the step's paths with the learned potential PET-MAD and D3(BJ) (117 atoms): 3,583 s on 16 vCPUs (AMD EPYC).", "first guesses at the step's saddles with the learned potential PET-MAD and D3(BJ) (117 atoms): 328 s on 16 vCPUs (AMD EPYC).", "searches for saddles and their ends with a learned potential, and not DFT, 3 runs (117 atoms): 19 to 361 s each on one shared H100.", "turning groups about their bonds, with no energies: 3 s on 4 vCPUs (AMD EPYC).", "relaxations with a learned potential, and not DFT, 2 runs (115 to 117 atoms): 47 to 62 s each on one shared H100.", "checks of the proposed structures with the learned potential PET-MAD and D3(BJ), 2 runs (117 atoms): 34 to 223 s each on 8 vCPUs (AMD EPYC).", "r²SCAN+rVV10 relaxation in VASP, with the learned potential PET-MAD choosing the steps, 10 runs (114 to 117 atoms): 754 to 3,416 s each on 32 vCPUs (AMD EPYC, Intel Xeon).", "r²SCAN+rVV10 single point in VASP, after a rough start in RPBE, 10 runs (114 to 117 atoms): 449 to 1,330 s each on 32 vCPUs (AMD EPYC, Intel Xeon).", "r²SCAN+rVV10 relaxation of a molecule in VASP, with the learned potential PET-MAD choosing the steps, 2 runs (2 to 3 atoms): 83 to 257 s each on 8 vCPUs (AMD EPYC).", "r²SCAN+rVV10 single point of a molecule in VASP, after a rough start in RPBE, 2 runs (2 to 3 atoms): 100 to 195 s each on 8 vCPUs (AMD EPYC).", "r²SCAN+rVV10 search for saddles and their ends in VASP, with the learned potential PET-MAD choosing the steps (117 atoms): 87,060 s on 32 vCPUs (AMD EPYC).", "search for the lowest product with the learned potential PET-MAD and D3(BJ) (117 atoms): 471 s on 16 vCPUs (AMD EPYC).", "relaxations with the learned potential PET-MAD and D3(BJ) (115 atoms): 33 s on 16 vCPUs (Intel Xeon).", "rev-vdW-DF2 single point of a molecule in VASP, after a rough start in RPBE, 2 runs (2 to 3 atoms): 30 to 51 s each on 8 vCPUs (AMD EPYC, Intel Xeon).", "RPBE single point of a molecule in VASP, after a rough start in RPBE, 2 runs (2 to 3 atoms): 25 to 28 s each on 8 vCPUs (AMD EPYC).", "HSE06-D3(BJ) single point of a molecule in VASP, after a rough start in RPBE, 2 runs (2 to 3 atoms): 22 to 51 s each on 8 vCPUs (AMD EPYC, Intel Xeon).", "rev-vdW-DF2 single point in VASP, after a rough start in RPBE, 3 runs (114 to 117 atoms): 509 to 762 s each on 16 vCPUs (AMD EPYC, Intel Xeon).", "RPBE single point in VASP, after a rough start in RPBE, 3 runs (114 to 117 atoms): 433 to 671 s each on 16 vCPUs (AMD EPYC, Intel Xeon).", "HSE06-D3(BJ) single point in VASP, after a rough start in RPBE, 3 runs (114 to 117 atoms): 1,106 to 1,379 s each on 32 vCPUs (AMD EPYC, Intel Xeon).", "r²SCAN+rVV10 force constants by finite differences in VASP, 3 runs (114 to 117 atoms): 8,686 to 45,502 s each on 32 vCPUs (AMD EPYC).", "r²SCAN+rVV10 force constants by finite differences in VASP, 2 runs (2 to 3 atoms): 196 to 631 s each on 8 vCPUs (AMD EPYC, Intel Xeon)."]}